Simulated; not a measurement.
{"fragment": "NHN", "formula": "HN2", "face": "Ir(211)", "about": "Part of a network of reactions for the thermal atomic layer deposition of Ir on itself. The slab was cut from the crystal at rev-vdW-DF2's lattice (a = 3.859 Å), and is 8.5 Å thick, with its lowest 50% of atoms held. It has (111) terraces three atoms wide, between (100) steps. In rev-vdW-DF2's tests of this slab with Cl, CO and an adatom, a finer k-mesh than the energies' moved an energy of adsorption by up to 0.008 eV (0.4%), a wider cell (where the site was the same) by 0.009 eV (0.5%), and more held layers by 0.02 eV (1.2%), where the percentages are of those energies' mean size.", "method": "Plane-wave PAW DFT. rev-vdW-DF2 made the structures and vibrations, from starts that learned potentials proposed, and r²SCAN+rVV10, optB88-vdW and RPBE are single points on those structures. optB88-vdW is close kin to rev-vdW-DF2, so their agreement shows little, and RPBE has no dispersion, so it binds large fragments too weakly. A star marks what is adsorbed. Each fragment is alone in its cell on a clean face, where a film that grows is crowded and rough. Energies are electronic, with no zero-point energy unless they say so. The slab is Ir72, with its lowest 36 atoms held, in a cell of 1.09 nm² by 25 Å, with a dipole correction. Its k-mesh is 2×2 shifted for structures and 3×3 shifted for energies, which are extrapolated from a Gaussian smearing of 0.2 eV. Each energy had a search for lower electronic states. rev-vdW-DF2's also tested for a magnet, and the other methods have spin only where it found one. Free molecules and solids were relaxed in rev-vdW-DF2 too, in cells and meshes of their own, and each method has one cutoff for them and the slab. Atoms count as bonded within 1.22 times the sum of their covalent radii plus 0.1 Å, and hollows of different stacking aren't told apart. Wavenumbers are with the slab held still, so by the reduced mass the stretch of a bond to one of its atoms is too low, by up to about half where that atom is much the lighter.", "search": "The learned potential PET-MAD relaxed 40 starts, which were made by docking it at random sites. It then tried 16 changes to the lowest. Another learned potential relaxed 96 more starts. DFT relaxed 3 of the proposed structures.", "known_errors": ["Against 9 binding energies of H, O and small molecules on Ru, Rh and Ir, derived from measurements, the mean absolute error was 0.33 eV (29% of the mean size) in rev-vdW-DF2, 0.49 (43%) in r²SCAN+rVV10, 0.33 (29%) in optB88-vdW and 0.29 (25%) in RPBE. In rev-vdW-DF2, all of them were too strong. RPBE's error is mostly that of NH₃ and two alkanes, which it binds too weakly or not at all. In rev-vdW-DF2, 7 differences between them of over 0.2 eV (0.61 on average) were 25% off, and 100% had the right sign. So rev-vdW-DF2 missed our pass mark (0.2 eV and 25%, with differences under 50% off and 85% right in sign). Trends between faces are barely tested. No measured case had a halogen, a precursor or a large ligand, or was on Mo or a compound.", "A random 75 early fragments were searched again, about three times as hard and from another seed. In rev-vdW-DF2 that found a state over 0.1 eV lower (3% of a mean formation energy) in 6 of them, by at most 0.8 eV. The larger ones among them had had about 50 to 65 starts on PET-MAD, where later ones have 112."], "first_starts_that_became_something_else_on_PET-MAD": {"N2* + H*": 2}, "formation_energy_eV": {"reaction": "2 NH3(g) → NHN* + 2.5 H2(g)", "rev-vdW-DF2": 0.88, "r²SCAN+rVV10": 1.03, "optB88-vdW": 0.84, "RPBE": 1.45, "range": "0.61 eV, 58% of their mean size (0.19 eV without RPBE)", "signs": "agree"}, "in_rev-vdW-DF2": {"bonded": "N to 1 Ir (×2)", "bonds_to_the_slab_Å": {"N1–Ir(s)": [1.92], "N2–Ir(s)": [2.0]}, "own_bonds_Å": {"N1–N2": 1.27, "N2–H3": 1.03}, "bader_charge_e": -0.39, "bader_charges_e": {"N1": -0.3, "N2": -0.5, "H3": 0.41}, "work_function_eV": {"clean": 5.53, "with_it": 5.16}, "d_band_centre_of_the_bonded_atoms_when_clean_eV": -1.9, "largest_move_of_a_slab_atom_Å": 0.1, "wavenumbers_cm-1": "87 275 311 489 510 566 1268 1300 3281", "poses_and_their_eV_above_it_on_the_structures_mesh": [["N to 1 Ir (×2)", 0.0], ["N to 2 Ir", 0.31], ["N to 3 Ir; N to 2 Ir", 0.4]], "structure_Å": "N1 0.00 0.00 1.86; N2 -0.97 0.82 1.88; H3 -1.17 1.28 2.77; Ir(s) 0.37 -0.67 0.10; Ir(s) -1.79 1.09 0.07"}, "run_times": ["a search for a fragment's poses with the learned potential PET-MAD (75 atoms): 223 s on 16 vCPUs (AMD EPYC).", "relaxations with a learned potential, and not DFT (75 atoms): 19 s on one shared H100.", "rev-vdW-DF2 relaxation of a slab, 4 runs (72 to 75 atoms): 37 to 300 s each on 16 vCPUs (AMD EPYC, Intel Xeon).", "rev-vdW-DF2 single point on a slab, with a search for lower electronic states, 3 runs (72 to 75 atoms): 23 to 610 s each on 16 vCPUs (AMD EPYC, Intel Xeon).", "r²SCAN+rVV10 single point on a slab, with a search for lower electronic states, 2 runs (72 to 75 atoms): 120 to 148 s each on 16 vCPUs (AMD EPYC).", "optB88-vdW single point on a slab, with a search for lower electronic states, 2 runs (72 to 75 atoms): 48 to 142 s each on 16 vCPUs (AMD EPYC, Intel Xeon).", "RPBE single point on a slab, with a search for lower electronic states, 2 runs (72 to 75 atoms): 37 to 156 s each on 16 vCPUs (AMD EPYC).", "rev-vdW-DF2 force constants of an adsorbate by finite differences in the DFT code (75 atoms): 382 s on 16 vCPUs (AMD EPYC)."]}